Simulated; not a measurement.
{"series": "dissociative adsorption, as the site changes (reaction: SnH₄(g) → SnH₃* + H*; crystal: Si; face: (001)-2×1; cover of the other sites: none; site's atoms: Si and Ge)", "what_changes": "the site", "about": "These values are gathered from the members' own records, and the series may have further members that aren't given here. A pair of members is compared in the methods that have both. The methods disagree on it if two put it in opposite orders, each by more than any stated margin, and it's otherwise too close to tell if one is within that margin. Signs are counted likewise. A percentage is null where the mean size is within the margin. Agreement between methods doesn't show that they're right.", "quantities": [{"quantity": "the adsorption energy, in eV", "methods_and_checks": ["Plane-wave PAW DFT on slabs in the DFT code, with no zero-point terms. A learned potential proposed the structures, r²SCAN+rVV10 converged them, and any other method is a single point on those. This sort of step missed our check against measurements. Against 3 measured activation energies of hydrides' and HCl's sticking on Si(001) and Ge(001), with zero-point terms added and the lowest of our mechanisms for each, r²SCAN+rVV10 was off by 0.33 eV on average (98% of their mean size), and too low in each. On the same structures the error was 0.26 eV (77%) in HSE06-D3(BJ), 0.21 eV (62%) in rev-vdW-DF2, 0.19 eV (57%) in RPBE. An apparent activation energy of sticking is only a rough measure of the saddle's energy from the gas. RPBE has no dispersion term, so can put a state that dispersion binds, as it does a large adsorbed molecule, far too high. The methods' agreement is therefore also counted without it."], "members": [{"member": "at neighbouring atoms of two dimers in one row (bare Si and bare Ge)", "note": "Its own record lists a doubt.", "r²SCAN+rVV10": -0.67, "HSE06-D3(BJ)": -0.78, "rev-vdW-DF2": -0.58, "RPBE": -0.1}, {"member": "at the two atoms of one dimer (bare Si and bare Ge)", "note": "Its own record lists a doubt.", "r²SCAN+rVV10": -0.74, "HSE06-D3(BJ)": -0.82, "rev-vdW-DF2": -0.63, "RPBE": -0.23}], "agreement": {"margin": 0.03, "all methods but RPBE": {"on_each_member's_sign": {"agree": 2, "disagree": 0}, "on_each_pair's_order": {"agree": 1, "disagree": 0}}, "all methods": {"on_each_member's_sign": {"agree": 2, "disagree": 0}, "on_each_pair's_order": {"agree": 1, "disagree": 0}}, "HSE06-D3(BJ) against r²SCAN+rVV10": {"on_each_member's_sign": {"agree": 2, "disagree": 0}, "on_each_pair's_order": {"agree": 1, "disagree": 0}, "mean_difference": -0.095, "mean_absolute_difference_as_percent_of_the_mean_size": 13.5, "mean_absolute_difference_in_changes_between_members_as_percent_of_their_mean_size": 42.9}, "rev-vdW-DF2 against r²SCAN+rVV10": {"on_each_member's_sign": {"agree": 2, "disagree": 0}, "on_each_pair's_order": {"agree": 1, "disagree": 0}, "mean_difference": 0.1, "mean_absolute_difference_as_percent_of_the_mean_size": 14.2, "mean_absolute_difference_in_changes_between_members_as_percent_of_their_mean_size": 28.6}, "RPBE against r²SCAN+rVV10": {"on_each_member's_sign": {"agree": 2, "disagree": 0}, "on_each_pair's_order": {"agree": 1, "disagree": 0}, "mean_difference": 0.54, "mean_absolute_difference_as_percent_of_the_mean_size": 76.6, "mean_absolute_difference_in_changes_between_members_as_percent_of_their_mean_size": 85.7}}}, {"quantity": "the reaction energy, in eV", "methods_and_checks": ["Plane-wave PAW DFT on slabs in the DFT code, with no zero-point terms. A learned potential proposed the structures, r²SCAN+rVV10 converged them, and any other method is a single point on those. This sort of step missed our check against measurements. Against 3 measured activation energies of hydrides' and HCl's sticking on Si(001) and Ge(001), with zero-point terms added and the lowest of our mechanisms for each, r²SCAN+rVV10 was off by 0.33 eV on average (98% of their mean size), and too low in each. On the same structures the error was 0.26 eV (77%) in HSE06-D3(BJ), 0.21 eV (62%) in rev-vdW-DF2, 0.19 eV (57%) in RPBE. An apparent activation energy of sticking is only a rough measure of the saddle's energy from the gas. RPBE has no dispersion term, so can put a state that dispersion binds, as it does a large adsorbed molecule, far too high. The methods' agreement is therefore also counted without it."], "members": [{"member": "at neighbouring atoms of two dimers in one row (bare Si and bare Ge)", "note": "Its own record lists a doubt.", "r²SCAN+rVV10": -2.11, "HSE06-D3(BJ)": -2.13, "rev-vdW-DF2": -1.93, "RPBE": -1.3}, {"member": "at the two atoms of one dimer (bare Si and bare Ge)", "note": "Its own record lists a doubt.", "r²SCAN+rVV10": -2.31, "HSE06-D3(BJ)": -2.4, "rev-vdW-DF2": -2.02, "RPBE": -1.6}], "agreement": {"margin": 0.03, "all methods but RPBE": {"on_each_member's_sign": {"agree": 2, "disagree": 0}, "on_each_pair's_order": {"agree": 1, "disagree": 0}}, "all methods": {"on_each_member's_sign": {"agree": 2, "disagree": 0}, "on_each_pair's_order": {"agree": 1, "disagree": 0}}, "HSE06-D3(BJ) against r²SCAN+rVV10": {"on_each_member's_sign": {"agree": 2, "disagree": 0}, "on_each_pair's_order": {"agree": 1, "disagree": 0}, "mean_difference": -0.055, "mean_absolute_difference_as_percent_of_the_mean_size": 2.5, "mean_absolute_difference_in_changes_between_members_as_percent_of_their_mean_size": 35.0}, "rev-vdW-DF2 against r²SCAN+rVV10": {"on_each_member's_sign": {"agree": 2, "disagree": 0}, "on_each_pair's_order": {"agree": 1, "disagree": 0}, "mean_difference": 0.235, "mean_absolute_difference_as_percent_of_the_mean_size": 10.6, "mean_absolute_difference_in_changes_between_members_as_percent_of_their_mean_size": 55.0}, "RPBE against r²SCAN+rVV10": {"on_each_member's_sign": {"agree": 2, "disagree": 0}, "on_each_pair's_order": {"agree": 1, "disagree": 0}, "mean_difference": 0.76, "mean_absolute_difference_as_percent_of_the_mean_size": 34.4, "mean_absolute_difference_in_changes_between_members_as_percent_of_their_mean_size": 50.0}}}]}